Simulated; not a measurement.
{"formula": "NaAgCaBr4", "space_group": "Imma", "property": "electric field gradients and quadrupole couplings", "method": {"name": "r²SCAN+rVV10", "program": "dft", "known_error": "In our tests on 74 crystals, 83 quadrupole couplings of various elements lay typically 10% from the measured ones, and within 25% four times in five, though small ones can be far off."}, "notes": ["The gradients are for atoms at rest. Vzz is the tensor's principal value of largest size. A coupling is the size of eQVzz/h, for the isotope's tabulated quadrupole moment Q (Stone, IAEA, INDC(NDS)-0833, 2021). A site's number counts its element's sites in the structure's order.", "The remaining notes are on the crystal's structure and ground state.", "r²SCAN+rVV10 puts Cu's and Ag's filled d levels too high, so such a compound's gap is typically 1 to 2 eV too narrow, and can close."], "structure": {"cell": {"a": 8.24, "b": 8.597, "c": 11.802}, "sites": [["Na", "4c", 0.25, 0.25, 0.25], ["Ag", "4e", 0, 0.25, 0.6448], ["Ca", "4a", 0, 0, 0], ["Br", "8h", 0, 0.0156, 0.2418], ["Br", "8i", 0.2385, 0.25, 0]], "relaxed_in": "r²SCAN+rVV10", "starting_structure": "a calculated one from the Alexandria database"}, "values": {"sites": {"Na": {"Vzz_1e21_V_per_m2": 0.3, "asymmetry": 0.43, "isotope": "23Na", "quadrupole_coupling_size_MHz": 0.75, "highest_NQR_line_MHz": 0.386}, "Ag": {"Vzz_1e21_V_per_m2": -3.39, "asymmetry": 0.56}, "Ca": {"Vzz_1e21_V_per_m2": -1.0, "asymmetry": 0.7, "isotope": "43Ca", "quadrupole_coupling_size_MHz": 0.983, "highest_NQR_line_MHz": 0.2}, "Br1": {"Vzz_1e21_V_per_m2": 13.7, "asymmetry": 0.36, "Vzz_axis": "towards a neighbouring Ag", "isotope": "79Br", "quadrupole_coupling_size_MHz": 102, "highest_NQR_line_MHz": 52.1}, "Br2": {"Vzz_1e21_V_per_m2": 9.95, "asymmetry": 0.62, "Vzz_axis": "towards a neighbouring Ag", "isotope": "79Br", "quadrupole_coupling_size_MHz": 74.2, "highest_NQR_line_MHz": 39.4}}}, "ground_state": {"method": "r²SCAN+rVV10", "program": "dft", "energy_above_hull_meV_per_atom": 26, "magnetic_order": "none"}, "notes_on_the_results": {"notes": ["By Löwdin's projections, Br1's p orbital along the axis of Vzz holds 1.82 electrons, and the two across it 1.90 each on average; Br2's p orbital along the axis of Vzz holds 1.82 electrons, and the two across it 1.87 each on average. These counts move charge from anions to cations, so they compare only between sites with like neighbours, and to about 0.03 electron. In our tests an imbalance of under 0.2 electron followed the gradient poorly."]}, "run_times": {"this_property": ["r²SCAN+rVV10 single point with electric field gradients (14 atoms, 5×5×5 k-mesh): 13 s on 16 vCPUs (Intel Xeon).", "r²SCAN+rVV10 single point (14 atoms, 5×5×5 k-mesh): 11 s on 16 vCPUs (Intel Xeon).", "Together these used 6.4 vCPU-minutes."]}}